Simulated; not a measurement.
{"formula": "Zn7Al3", "space_group": "C2/m", "property": "electric field gradients and quadrupole couplings", "method": {"name": "r²SCAN", "program": "dft", "known_error": "In our tests on 74 crystals, 83 quadrupole couplings of various elements lay typically 10% from the measured ones, and within 25% four times in five, though small ones can be far off."}, "notes": ["The gradients are for atoms at rest. Vzz is the tensor's principal value of largest size. A coupling is the size of eQVzz/h, for the isotope's tabulated quadrupole moment Q (Stone, IAEA, INDC(NDS)-0833, 2021). A site's number counts its element's sites in the structure's order."], "caution": "Some of these results are doubtful; see the notes after them.", "structure": {"cell": {"a": 14.019, "b": 3.918, "c": 5.562, "beta": 101.65}, "sites": [["Zn", "2a", 0, 0, 0], ["Zn", "4i", 0.2003, 0, 0.6004], ["Zn", "4i", 0.4005, 0, 0.1994], ["Zn", "4i", 0.3998, 0, 0.6984], ["Al", "2c", 0, 0, 0.5], ["Al", "4i", 0.1984, 0, 0.1012]], "relaxed_in": "r²SCAN", "starting_structure": "a calculated one from the Alexandria database"}, "values": {"sites": {"Zn1": {"Vzz_1e21_V_per_m2": 0.85, "asymmetry": 0.98, "isotope": "67Zn", "quadrupole_coupling_size_MHz": 2.49, "highest_NQR_line_MHz": 0.662}, "Zn2": {"Vzz_1e21_V_per_m2": -0.57, "asymmetry": 0.65, "isotope": "67Zn", "quadrupole_coupling_size_MHz": 1.69, "highest_NQR_line_MHz": 0.473}, "Zn3": {"Vzz_1e21_V_per_m2": 0.84, "asymmetry": 0.48, "isotope": "67Zn", "quadrupole_coupling_size_MHz": 2.48, "highest_NQR_line_MHz": 0.715}, "Zn4": {"Vzz_1e21_V_per_m2": 0.82, "asymmetry": 0.19, "isotope": "67Zn", "quadrupole_coupling_size_MHz": 2.41, "highest_NQR_line_MHz": 0.718}, "Al1": {"Vzz_1e21_V_per_m2": 0.19, "asymmetry": 0.74, "Vzz_axis": "along c (towards a neighbouring Zn)", "isotope": "27Al", "quadrupole_coupling_size_MHz": 0.683, "highest_NQR_line_MHz": 0.189}, "Al2": {"Vzz_1e21_V_per_m2": 0.31, "asymmetry": 0.38, "Vzz_axis": "at 63° to its shortest bond (to Zn)", "isotope": "27Al", "quadrupole_coupling_size_MHz": 1.1, "highest_NQR_line_MHz": 0.321}}}, "ground_state": {"method": "r²SCAN", "program": "dft", "energy_above_hull_meV_per_atom": 40, "magnetic_order": "none"}, "notes_on_the_results": {"notes": ["At Al1, a coarser mesh of k-points changes the gradient by 13%.", "At Al2, a coarser mesh of k-points changes the gradient by 11%.", "By Löwdin's projections, Al1's p orbital along the axis of Vzz holds 1.06 electrons, and the two across it 1.08 each on average; Al2's p orbital along the axis of Vzz holds 1.06 electrons, and the two across it 0.99 each on average. These counts move charge from anions to cations, so they compare only between sites with like neighbours, and to about 0.03 electron. In our tests an imbalance of under 0.2 electron followed the gradient poorly.", "At Zn1, Zn2, Zn3 and Zn4, a coarser mesh of k-points may change the gradient by up to a quarter, or by 0.04 × 10²¹ V/m² where it is small.", "Where the asymmetry is near 1, Vzz's sign and axis say little."]}, "run_times": {"this_property": ["r²SCAN single point with electric field gradients, 2 runs (10 atoms): 18 s (1,440 k-points) and 31 s (2,880 k-points) on 16 vCPUs (AMD EPYC).", "r²SCAN single point (10 atoms, 648 k-points): 14 s on 16 vCPUs (AMD EPYC).", "Together these used 17 vCPU-minutes."]}}